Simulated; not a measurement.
{"formula": "Nd3Mn4Sn4", "space_group": "Immm", "property": "orbital make-up of the electronic states", "method": {"name": "r²SCAN, with Löwdin's projections of the states", "program": "our DFT code", "known_error": "In our tests on 61 crystals, our DFT code and VASP agreed within 0.05 eV on a centre and 1 point on a share nine times in ten, but another choice of orbitals often changes a share by 10 to 60% of itself, and typically moves a centre by 0.1 eV, or by 0.3 for an early metal's d and 0.7 for a metal's p."}, "notes": ["Our DFT code projects the states on free atoms' orbitals, made orthogonal by Löwdin's method, and our own script averages over energy, so counts and shares are approximate.", "A shell's centre is the mean energy of the middle 80% of its filled states, over all its element's atoms, and its marks are the means around their 10% and 90% points. Its count includes its share of the bonds, so a formally empty shell has one too.", "Energies are from the Fermi level, and states are counted down to −12 eV, or −17 for Nd 5d, Sn 5s and Sn 5p. A shell may have gaps between its marks, so its centre is a mean and needn't be a level. Weight in a distant band can pull a mark far out, and the centre too.", "Densities of states are of both spins, and are converged to about 5%, except beside narrow peaks and in dips. Those at the Fermi level are averaged over about 0.1 eV, so beside a steep edge they take in its tail.", "The rest of the states lies in shells that aren't named, such as most elements' outer s, or in no orbital, as between the atoms. Most metals' empty p shells aren't projected on, so their neighbours' counts and shares take in part of that weight.", "The d shell of Nd is wide enough to take in part of the neighbours' states, so its weight in the filled states and at the Fermi level can be too high.", "These states are calculated without spin–orbit coupling, which would split Sn 5p.", "The remaining notes are on the crystal's structure and ground state.", "Nd is calculated as trivalent, with its 4f electrons held in the core, so their moment and levels are left out. Its PAW file is pslibrary's, regenerated with an added f projector that was set by agreement with VASP.", "The ground state's values with spin–orbit coupling are our DFT code's without it, plus the changes that VASP finds in r²SCAN, since our DFT code can't add it with our PAW files that hold 4f electrons in the core.", "r²SCAN can give a metal moments that are too large, or that the real one lacks, and can choose the wrong order.", "r²SCAN's large moments on Mn made several metals' volumes over 5% too large in our tests."], "structure": {"cell": {"a": 4.613, "b": 7.515, "c": 15.085}, "sites": [["Nd", "2a", 0, 0, 0], ["Nd", "4j", 0.5, 0, 0.3744], ["Mn", "8l", 0, 0.3132, 0.3261], ["Sn", "4h", 0, 0.1964, 0.5], ["Sn", "4i", 0, 0, 0.2178]], "relaxed_in": "r²SCAN", "starting_structure": "a calculated one from the Materials Project"}, "values": {"filled_shells": {"Nd 5d": {"electrons_per_atom": 2.3, "centre_eV": -2.14, "lower_mark_eV": -6.3, "upper_mark_eV": -0.3}, "Mn 3d": {"electrons_per_atom": 5.5, "centre_eV": -3.34, "lower_mark_eV": -4.3, "upper_mark_eV": -1.3}, "Sn 5s": {"electrons_per_atom": 1.4, "centre_eV": -7.89, "lower_mark_eV": -8.9, "upper_mark_eV": -4.8}, "Sn 5p": {"electrons_per_atom": 3.3, "centre_eV": -2.57, "lower_mark_eV": -4.7, "upper_mark_eV": -1.0}}, "states_at_the_fermi_level_per_eV_per_atom": 0.52, "mean_states_per_eV_per_atom_in_ranges_from_the_fermi_level": {"−1.5 to 0 eV": 0.54, "−0.3 to 0 eV": 0.56, "0 to 0.3 eV": 0.3, "0 to 1.5 eV": 0.83}, "shares_at_the_fermi_level_percent": {"Nd 5d": 42, "Mn 3d": 35, "Sn 5p": 10, "Sn 5s": 1, "the rest": 13}, "states_at_the_fermi_level_per_eV_per_atom_of_its_element": {"Nd 5d": 0.81, "Mn 3d": 0.5, "Sn 5s": 0.011, "Sn 5p": 0.14}}, "ground_state": {"method": "r²SCAN", "program": "our DFT code", "energy_above_hull_meV_per_atom": 0, "magnetic_order_without_4f_moments": "antiferromagnetic"}, "notes_on_the_results": {"notes": ["Within 1.5 eV of the Fermi level the density of states, per eV and atom and averaged over about 0.1 eV, is highest (1.31) at +1.15 eV. Within 1.5 eV of the Fermi level it is lowest (0.21) at +0.25 eV."]}, "run_times": {"this_property": ["Our DFT code, r²SCAN single point with density of states (11 atoms, 8×8×8 k-mesh, 15×15×15 k-mesh for the density of states, spin-polarised): 6.4 min on 16 vCPUs (AMD EPYC)."]}}